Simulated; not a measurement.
{"formula": "C4H6N3NaO6", "space_group": "P2_1/c", "property": "Bader charges", "method": {"name": "r²SCAN+rVV10, with Bader's analysis of the density", "program": "our DFT code", "known_error": "In our tests on over 100 crystals, our DFT code's and VASP's mean charges of an element differed by 0.01 e in the median, and by about 0.3 e at most, in perchlorates, where our DFT code's match a calculation with all the electrons."}, "notes": ["Sites are numbered by element in the order of the structure's list, and are given only where an element's atoms differ by 0.05 e or more.", "A Bader charge is not an oxidation state: in a salt it's usually smaller, and in an alloy it also counts how the atoms share the space.", "Our own script averages the atoms' charges, and gives any maximum of the density on a bond between two like atoms of a non-metal or metalloid to those atoms.", "The remaining notes are on the crystal's structure and ground state.", "The gap in r²SCAN+rVV10 is typically 20 to 30% too narrow, by our tests."], "values": {"mean_charges_e": {"Na": 0.9, "C": 1.13, "O": -1.26, "N": -0.53, "H": 0.62}, "charges_of_unlike_sites_e": {"C1": 1.78, "C2": 0.49, "C3": 0.5, "C4": 1.73, "N1": -0.65, "N2": -0.29, "N3": -0.65, "H1": 0.62, "H2": 0.63, "H3": 0.58, "H4": 0.66, "H5": 0.62, "H6": 0.62}, "mean_basin_volumes_Å3": {"Na": 8.6, "C": 6.2, "O": 18.2, "N": 13.3, "H": 1.9}}, "structure": {"cell": {"a": 6.653, "b": 10.549, "c": 12.77, "beta": 117.55}, "sites": [["Na", "4e", 0.2448, 0.0707, 0.4967], ["C", "4e", 0.2354, 0.1403, 0.9112], ["C", "4e", 0.2495, 0.1211, 0.0294], ["C", "4e", 0.2676, 0.0102, 0.0944], ["C", "4e", 0.2782, 0.6258, 0.5699], ["O", "4e", 0.158, 0.5444, 0.1275], ["O", "4e", 0.224, 0.2511, 0.8752], ["O", "4e", 0.2387, 0.0413, 0.8549], ["O", "4e", 0.2614, 0.6536, 0.4658], ["O", "4e", 0.2993, 0.706, 0.6431], ["O", "4e", 0.3455, 0.5945, 0.9061], ["N", "4e", 0.2436, 0.2201, 0.0936], ["N", "4e", 0.2571, 0.1689, 0.1903], ["N", "4e", 0.2711, 0.0447, 0.196], ["H", "4e", 0.1923, 0.5105, 0.2048], ["H", "4e", 0.2194, 0.6302, 0.1401], ["H", "4e", 0.249, 0.2195, 0.2597], ["H", "4e", 0.249, 0.5702, 0.4159], ["H", "4e", 0.2988, 0.5756, 0.8234], ["H", "4e", 0.3013, 0.6809, 0.9109]], "relaxed_in": "r²SCAN+rVV10", "starting_structure": "a measured one from the Crystallography Open Database"}, "ground_state": {"method": "r²SCAN+rVV10", "program": "our DFT code", "energy_above_hull_meV_per_atom": 153, "magnetic_order": "none"}, "notes_on_the_results": {"notes": ["The basins leave out 2% of the cell, where the density is under 0.001 electrons per bohr³.", "The remaining notes are on the crystal's structure and ground state.", "Its volume ends 5% smaller than in the measured structure from which it began. The calculation leaves out thermal and zero-point expansion."]}, "run_times": {"this_property": ["Our DFT code, r²SCAN+rVV10 single point with Bader charges (80 atoms, 54 k-points): 56 s on 16 vCPUs (AMD EPYC)."]}}